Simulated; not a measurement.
{"formula": "Ca4Ru6O19", "space_group": "I23", "property": "vacancy", "of": {"defect": "Ca vacancy", "charge": 0}, "method": {"name": "r²SCAN supercell, relaxed in a fixed cell", "program": "dft", "known_error": "In 25 pure metals the vacancy's energy was 0.3 eV from the measured one on average and up to 1.1 eV off, and five vacancies other than O's in compounds with a gap were 0.2 to 1.1 eV too low; no alloy or metallic compound was checked, and of magnetic compounds only two oxides, whose O vacancies were 0.3 and 0.9 eV too high."}, "notes": ["It is in an antiferromagnetic supercell of 116 atoms that repeats every 12.8 Å.", "In the compound the chemical potential of Ca is at most its element's, and wherever it is lower, the vacancy costs less by as much.", "Only the neutral defect was calculated, though in a crystal with a gap a charged one may cost less.", "The remaining notes are on the crystal's structure and ground state.", "r²SCAN can choose the wrong magnetic order, or give one to a crystal that really has none."], "caution": "Some of these results are doubtful; see the notes after them.", "values": {"formation_energy_with_its_atom_put_in_its_element_eV": 8.82, "the_same_with_no_atom_moved_eV": 9.67, "element_as": "fcc Ca (space group Fm-3m)", "change_of_net_moment_muB": null}, "structure": {"cell": {"a": 9.072}, "sites": [["Ca", "8c", 0.1437, 0.1437, 0.1437], ["Ru", "12e", 0.165, 0.5, 0], ["O", "2a", 0, 0, 0], ["O", "12d", 0.3622, 0, 0], ["O", "24f", 0.0095, 0.2846, 0.3288]], "relaxed_in": "r²SCAN", "starting_structure": "a calculated one from the Alexandria database"}, "ground_state": {"method": "r²SCAN", "program": "dft", "energy_above_hull_meV_per_atom": 60, "magnetic_order": "antiferromagnetic"}, "notes_on_the_results": {"notes": ["A magnetic order or a slight distortion makes its Ca atoms unlike, and this is the cheapest that was calculated.", "Relaxing moves the nearest atoms: 6 O by 0.09 to 0.42 Å outwards.", "It has a net moment of 1.18 μB. This cell's electrons don't divide between the spins in whole numbers, as a lone defect's would, so its moment is unsure. The crystal's gap in r²SCAN is 0.60 eV, and the vacancy leaves 2.0 empty states about 0.1 eV above the valence band.", "Many real oxides, nitrides and halides trap a hole on one or two anions beside a cation's vacancy, and a functional without exact exchange tends to spread it. So such a vacancy's empty levels may lie much deeper in the gap, and nothing here shows that it is a shallow acceptor.", "A learned potential (PET-OMat) gave DFT its first guesses, and found no other low minimum by pushing the atoms around this vacancy. From the undistorted crystal, DFT reached the same energy. Eight further starting structures for DFT had a new bond between two of the vacancy's anions. Those gave no clearly lower form. Also relaxed: another Ca from its first guess, 0.15 eV higher (its largest move is O's 0.43 Å); another Ca from a starting structure with bonded anions, 0.98 eV higher (its largest move is O's 2.05 Å, its shortest new contact is O–O at 1.33 Å and its highest filled level lies about 0.2 eV above the valence band); Ca from a starting structure with bonded anions, 2.61 eV higher (its largest move is O's 1.43 Å and its shortest new contact is O–O at 1.39 Å); Ca from a starting structure with bonded anions, 2.72 eV higher; Ca from a starting structure with bonded anions, 2.83 eV higher; another Ca from a starting structure with bonded anions, 2.92 eV higher.", "The remaining notes are on the crystal's structure and ground state.", "In its magnetic order, a distortion shifts atoms by up to 0.02 Å, which is averaged out in the structure that is given.", "Without a U, the gap in r²SCAN of a compound with moments on an open d shell can be several times too narrow.", "The ground state leaves out spin–orbit coupling, which is strong on Ru, and can change or remove the moments, and with them the order and any gap."]}, "run_times": {"this_property": ["The learned potential PET-OMat, relaxations of a supercell with a vacancy (115 atoms, 2 defect positions): 2.1 min on 16 vCPUs (Intel Xeon).", "r²SCAN relaxation in a fixed cell, 13 runs (9 k-points, spin-polarised): from 3.5 min (115 atoms, 6 steps) to 44 min (115 atoms, 21 steps) on 16 vCPUs (Intel Xeon), summing to 2.4 h.", "r²SCAN single point, 11 runs (115 atoms, spin-polarised): from 82 s (9 k-points) to 9.3 min (3×3×3 k-mesh) on 16 vCPUs (Intel Xeon), summing to 45 min.", "r²SCAN single point (58 atoms, 54 k-points, spin-polarised): 4 s on one H100 GPU.", "r²SCAN single point (58 atoms, 18 k-points, spin-polarised): 52 s on 4 vCPUs (Intel Xeon 6975P-C).", "Together these used 51 vCPU-hours and 4 s of an H100.", "Its runs, timed or not, include those on the perfect crystal, but not any shared ones behind its element's energy."]}}